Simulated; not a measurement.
{"formula": "ZnFeP2O7", "space_group": "P-1", "property": "refractive index and optical absorption", "method": {"name": "r²SCAN+U by independent particles, moved to HSE06's gap, without excitons, local fields, phonons or spin–orbit coupling", "program": "dft", "known_error": "We have no test on magnets, and in our tests on 54 other crystals with direct gaps over 1.2 eV, it missed the refractive index measured below the gap by 3% on average."}, "notes": ["In a magnet one shift for all transitions is crude, and those within an ion's own shell, which colour many such crystals, are missing.", "The onsets share the error of HSE06's gap. In our tests on 44 magnetic insulators of 3d metals, HSE06 missed the measured gap, mostly an edge of absorption, by 0.7 eV on average, and was usually too wide.", "The remaining notes are on the crystal's structure and ground state.", "In our tests on oxides, the gap in r²SCAN with a U missed measured ones by 0.5 eV on average, and was about as often too wide as too narrow.", "r²SCAN+U can choose the wrong magnetic order, or give one to a crystal that really has none."], "caution": "The crystal's structure or ground state is in some doubt; see the notes after the results.", "values": {"refractive_index_at_long_wavelengths": 1.7, "electronic_permittivity": 2.9, "refractive_index_at_589_nm": 1.72, "refractive_index_at_589_nm_by_polarisation": {"nearly perpendicular to the ab plane": 1.7, "at 22° from b": 1.72, "at 11° from a": 1.74}, "birefringence_at_long_wavelengths": 0.034, "birefringence_at_589_nm": 0.036, "abbe_number": 57, "onset_of_direct_absorption_at_1_per_μm_eV": 4.56, "onset_above_band_gap_eV": 0.65, "onset_of_direct_absorption_at_10_per_μm_eV": 6.58, "direct_absorption_at_589_nm_per_μm": 0, "efficiency_of_an_ideal_solar_cell_0.5_μm_thick_by_direct_absorption_percent": 0.0}, "structure": {"cell": {"a": 6.124, "b": 6.726, "c": 7.044, "alpha": 77.05, "beta": 64.69, "gamma": 79.52}, "sites": [["Zn", "2i", 0.192, 0.1667, 0.3827], ["Fe", "2i", 0.4102, 0.306, 0.695], ["P", "2i", 0.1443, 0.6333, 0.1944], ["P", "2i", 0.2667, 0.8194, 0.7432], ["O", "2i", 0.0912, 0.9295, 0.6426], ["O", "2i", 0.1121, 0.3349, 0.6295], ["O", "2i", 0.0965, 0.7544, 0.9869], ["O", "2i", 0.22, 0.4125, 0.1636], ["O", "2i", 0.3222, 0.7445, 0.2158], ["O", "2i", 0.4005, 0.6292, 0.6464], ["O", "2i", 0.4481, 0.9595, 0.7254]], "relaxed_in": "r²SCAN+U (U = 2.5 eV on Fe)", "starting_structure": "a calculated one from the Materials Project"}, "ground_state": {"method": "r²SCAN+U", "program": "dft", "energy_above_hull_meV_per_atom": 20, "magnetic_order": "antiferromagnetic"}, "notes_on_the_results": {"notes": ["Every transition is moved up by 0.66 eV, which makes the least direct gap 3.91 eV, as in HSE06. That is also its band gap.", "The transition across r²SCAN+U's least direct gap is weak: its Kane energy 2|p|²/m is 0.02 eV, as a mean over polarisations. The first transition at that point whose mean Kane energy is 1 eV or more lies 2.96 eV higher.", "Direct absorption that is under 1 per μm, but can still matter in a thick piece, begins at the least direct gap of 3.91 eV.", "Some polarisation reaches 1 per μm at 4.32 eV, and each has done so by 5.51 eV. But they don't all reach it at once until 6.17 eV.", "The remaining notes are on the crystal's structure and ground state.", "Another structure of this formula, one from the Materials Project in space group P2_1/c, lies 18 meV per atom below the crystal."]}, "run_times": {"this_property": ["HSE06 single point with band energies (44 atoms, 12 k-points, bands at 6 k-points, spin-polarised): 2.6 min on 16 vCPUs (AMD EPYC).", "r²SCAN+U single point with independent-particle optics (44 atoms, 90 k-points, 297 bands, k·p interpolation between the k-points, spin-polarised): 3.9 min on 16 vCPUs (AMD EPYC).", "r²SCAN+U single point with independent-particle optics (44 atoms, 90 k-points, 1 k-point for the optics, 85 empty bands, spin-polarised): 3.7 min on 16 vCPUs (AMD EPYC).", "Together these used 2.7 vCPU-hours."]}}